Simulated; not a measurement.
{"material": "amorphous Zr₀.₈Al₀.₂O₁.₉ on GaN", "family": "amorphous insulators on GaN and silicon carbide", "design": {"channel": "GaN", "host": "Zr", "guest": "Al", "share": 0.2, "nitrogen": 0}, "what": "one periodic stack of amorphous Zr₀.₈Al₀.₂O₁.₉ and GaN(0001), with two interfaces", "formula": "Al8Ga120Zr32H18N120O85", "method": "Quenched from the melt with the learned potential PET-MAD, and partly relaxed in r²SCAN with the channel's inner planes held. The barriers use this stack's line-up, HSE06 edges for the channel, and dielectric-dependent PBE0 edges for the vibrating glass. The channel is two mirrored halves, whose backs are capped with hydrogen and face each other across a gap.", "check_against_measurements": {"summary": "Barriers for holes were compared with 18 photoemission values from three groups, mostly of simple oxides on GaN. A change of insulator within one group's values was 0.63 eV off, against 1.03 eV for predicting no change, but among the metal oxides alone it was hardly better than predicting no change. Barriers for electrons failed the same check (1.6 eV off, no better than no change), and oxynitrides, the interface's own dipole and the other properties are unchecked.", "properties": {"barrier for holes": {"bar": "missed, with an error in a change of 0.63 eV, where 0.5 was allowed and predicting no change gives 1.03", "least_change_taken_as_resolved": "0.65 eV"}}, "failed": {"barrier for electrons": "an error in a change of 1.63 eV, against a bar of 0.50 and 1.60 for predicting no change"}}, "known_limit": "Against 12 measured cases on GaN and SiC, ten of this method's conduction edges were within about 0.8 eV, as often high as low. MgO's was about 3 eV too low, and that of an oxide of Al and Ti 1.5 eV too high. So a change in the barrier for electrons between insulators was no better than predicting none.", "caveats": ["By our own rule, a cell is partly crystallised if its cations' strongest Bragg peak is over half a perfect crystal's. Glassy ones have 0.15 to 0.4 of it, and some lie between.", "The hybrid's gaps of these glasses can miss those of real films by about 2 eV either way. Silica's is 9.9 eV against a measured 8.9 (Afanas'ev and Stesmans, 2000), and MgO's barriers on GaN are 2.3 eV for holes and 0.1 for electrons, against a measured 1.2 and 2.8 (Supardan and colleagues, 2019)."], "against_photoemission": "This very pair wasn't compared. In the check's ZrO₂ on GaN, the insulator's conduction edge over the channel's valence edge is 0.32 eV below one group's measured value, and the barrier for holes is 0.75 eV above one group's measured value. This design may miss by another amount.", "quench_ps": 13.8, "partly_crystallised": false, "strongest_bragg_peak_of_the_cations": 0.439, "barriers_ev": {"electrons": 1.797, "holes": 0.845}, "r2scan_gap_at_one_k_point_ev": 2.258, "largest_force_left_ev_angstrom": 0.103, "structure_from_learned_potential": {"lattice_angstrom": [[9.567, 5.524, 0.0], [-9.567, 5.524, 0.0], [0.0, 0.0, 45.623]], "sites_fractional": [["Ga", 0.01, 0.5119, 0.611], ["Ga", 0.1691, 0.8392, 0.6162], ["Ga", 0.0098, 0.0102, 0.6146], ["Ga", 0.1701, 0.339, 0.6143], ["Ga", 0.339, 0.6761, 0.6176], ["Ga", 0.3393, 0.1736, 0.6132], ["Ga", 0.4976, 0.5068, 0.6169], ["Ga", 0.6813, 0.8413, 0.6155], ["Ga", 0.5023, 0.0048, 0.6168], ["Ga", 0.6647, 0.3367, 0.6126], ["Ga", 0.8336, 0.6716, 0.6082], ["Ga", 0.8422, 0.1798, 0.6165], ["N", 0.1764, 0.6784, 0.6002], ["N", 0.3358, 0.0037, 0.6013], ["N", 0.1737, 0.1745, 0.5997], ["N", 0.334, 0.5081, 0.6013], ["N", 0.5109, 0.8407, 0.6031], ["N", 0.5033, 0.344, 0.6004], ["N", 0.6654, 0.6679, 0.6001], ["N", 0.8436, 0.0146, 0.6015], ["N", 0.6699, 0.1702, 0.6015], ["N", 0.8349, 0.5043, 0.5998], ["N", 0.0018, 0.838, 0.6006], ["N", 0.0052, 0.3413, 0.5999], ["Ga", 0.1695, 0.6691, 0.5579], ["Ga", 0.3339, 0.0002, 0.5584], ["Ga", 0.1677, 0.168, 0.5576], ["Ga", 0.3332, 0.5014, 0.5587], ["Ga", 0.5011, 0.8341, 0.5593], ["Ga", 0.5001, 0.3354, 0.5578], ["Ga", 0.6643, 0.6662, 0.5574], ["Ga", 0.8349, 0.0025, 0.5585], ["Ga", 0.6671, 0.1658, 0.5585], ["Ga", 0.8332, 0.4994, 0.5567], ["Ga", 0.002, 0.8353, 0.5574], ["Ga", 0.0005, 0.333, 0.5576], ["N", 0.0, 0.5, 0.544], ["N", 0.1667, 0.8333, 0.544], ["N", 0.0, 0.0, 0.544], ["N", 0.1667, 0.3333, 0.544], ["N", 0.3333, 0.6667, 0.544], ["N", 0.3333, 0.1667, 0.544], ["N", 0.5, 0.5, 0.544], ["N", 0.6667, 0.8333, 0.544], ["N", 0.5, 0.0, 0.544], ["N", 0.6667, 0.3333, 0.544], ["N", 0.8333, 0.6667, 0.544], ["N", 0.8333, 0.1667, 0.544], ["Ga", 0.0, 0.5, 0.5011], ["Ga", 0.1667, 0.8333, 0.5011], ["Ga", 0.0, 0.0, 0.5011], ["Ga", 0.1667, 0.3333, 0.5011], ["Ga", 0.3333, 0.6667, 0.5011], ["Ga", 0.3333, 0.1667, 0.5011], ["Ga", 0.5, 0.5, 0.5011], ["Ga", 0.6667, 0.8333, 0.5011], ["Ga", 0.5, 0.0, 0.5011], ["Ga", 0.6667, 0.3333, 0.5011], ["Ga", 0.8333, 0.6667, 0.5011], ["Ga", 0.8333, 0.1667, 0.5011], ["N", 0.1667, 0.6667, 0.4871], ["N", 0.3333, 1.0, 0.4871], ["N", 0.1667, 0.1667, 0.4871], ["N", 0.3333, 0.5, 0.4871], ["N", 0.5, 0.8333, 0.4871], ["N", 0.5, 0.3333, 0.4871], ["N", 0.6667, 0.6667, 0.4871], ["N", 0.8333, 1.0, 0.4871], ["N", 0.6667, 0.1667, 0.4871], ["N", 0.8333, 0.5, 0.4871], ["N", 0.0, 0.8333, 0.4871], ["N", 1.0, 0.3333, 0.4871], ["Ga", 0.1667, 0.6667, 0.4442], ["Ga", 0.3333, 1.0, 0.4442], ["Ga", 0.1667, 0.1667, 0.4442], ["Ga", 0.3333, 0.5, 0.4442], ["Ga", 0.5, 0.8333, 0.4442], ["Ga", 0.5, 0.3333, 0.4442], ["Ga", 0.6667, 0.6667, 0.4442], ["Ga", 0.8333, 1.0, 0.4442], ["Ga", 0.6667, 0.1667, 0.4442], ["Ga", 0.8333, 0.5, 0.4442], ["Ga", 0.0, 0.8333, 0.4442], ["Ga", 1.0, 0.3333, 0.4442], ["N", 0.0, 0.5, 0.4302], ["N", 0.1667, 0.8333, 0.4302], ["N", 0.0, 0.0, 0.4302], ["N", 0.1667, 0.3333, 0.4302], ["N", 0.3333, 0.6667, 0.4302], ["N", 0.3333, 0.1667, 0.4302], ["N", 0.5, 0.5, 0.4302], ["N", 0.6667, 0.8333, 0.4302], ["N", 0.5, 0.0, 0.4302], ["N", 0.6667, 0.3333, 0.4302], ["N", 0.8333, 0.6667, 0.4302], ["N", 0.8333, 0.1667, 0.4302], ["Ga", 0.0, 0.5, 0.3873], ["Ga", 0.1667, 0.8333, 0.3873], ["Ga", 0.0, 0.0, 0.3873], ["Ga", 0.1667, 0.3333, 0.3873], ["Ga", 0.3333, 0.6667, 0.3873], ["Ga", 0.3333, 0.1667, 0.3873], ["Ga", 0.5, 0.5, 0.3873], ["Ga", 0.6667, 0.8333, 0.3873], ["Ga", 0.5, 0.0, 0.3873], ["Ga", 0.6667, 0.3333, 0.3873], ["Ga", 0.8333, 0.6667, 0.3873], ["Ga", 0.8333, 0.1667, 0.3873], ["N", 0.1667, 0.6667, 0.3733], ["N", 0.3333, 1.0, 0.3733], ["N", 0.1667, 0.1667, 0.3733], ["N", 0.3333, 0.5, 0.3733], ["N", 0.5, 0.8333, 0.3733], ["N", 0.5, 0.3333, 0.3733], ["N", 0.6667, 0.6667, 0.3733], ["N", 0.8333, 1.0, 0.3733], ["N", 0.6667, 0.1667, 0.3733], ["N", 0.8333, 0.5, 0.3733], ["N", 0.0, 0.8333, 0.3733], ["N", 1.0, 0.3333, 0.3733], ["H", 0.3333, 1.0, 0.3509], ["H", 0.1667, 0.1667, 0.3509], ["H", 0.3333, 0.5, 0.3509], ["H", 0.5, 0.8333, 0.3509], ["H", 0.6667, 0.6667, 0.3509], ["H", 0.6667, 0.1667, 0.3509], ["H", 0.8333, 0.5, 0.3509], ["H", 0.0, 0.8333, 0.3509], ["H", 1.0, 0.3333, 0.3509], ["Ga", 0.999, 0.4914, 0.9978], ["Ga", 0.161, 0.8242, 0.0023], ["Ga", 0.0042, 0.9949, 0.0002], ["Ga", 0.1674, 0.3277, 0.0016], ["Ga", 0.33, 0.6574, 0.0], ["Ga", 0.3405, 0.1652, 0.0013], ["Ga", 0.5048, 0.4948, 0.9978], ["Ga", 0.6672, 0.8264, 0.0022], ["Ga", 0.4968, 0.9897, 0.0001], ["Ga", 0.6746, 0.3302, 0.0017], ["Ga", 0.834, 0.6643, 0.9991], ["Ga", 0.8287, 0.1543, 0.9991], ["N", 0.1633, 0.6567, 0.0143], ["N", 0.3323, 0.9939, 0.0138], ["N", 0.1708, 0.1625, 0.0146], ["N", 0.3374, 0.4947, 0.0134], ["N", 0.4964, 0.8244, 0.0145], ["N", 0.5066, 0.3315, 0.0142], ["N", 0.6662, 0.6593, 0.0142], ["N", 0.8374, 0.9953, 0.014], ["N", 0.6638, 0.1568, 0.0142], ["N", 0.8388, 0.4997, 0.0137], ["N", 0.9985, 0.8292, 0.0153], ["N", 0.9965, 0.3239, 0.0134], ["Ga", 0.1658, 0.6644, 0.0569], ["Ga", 0.3335, 0.9994, 0.0569], ["Ga", 0.167, 0.1659, 0.0571], ["Ga", 0.3348, 0.4998, 0.0565], ["Ga", 0.4991, 0.8321, 0.0571], ["Ga", 0.5011, 0.334, 0.0569], ["Ga", 0.6666, 0.665, 0.0567], ["Ga", 0.8345, 0.0002, 0.0569], ["Ga", 0.6663, 0.1651, 0.0569], ["Ga", 0.8351, 0.501, 0.0565], ["Ga", 0.9993, 0.8328, 0.0573], ["Ga", 0.9991, 0.3323, 0.0564], ["N", 0.0, 0.5, 0.071], ["N", 0.1667, 0.8333, 0.071], ["N", 0.0, 0.0, 0.071], ["N", 0.1667, 0.3333, 0.071], ["N", 0.3333, 0.6667, 0.071], ["N", 0.3333, 0.1667, 0.071], ["N", 0.5, 0.5, 0.071], ["N", 0.6667, 0.8333, 0.071], ["N", 0.5, 0.0, 0.071], ["N", 0.6667, 0.3333, 0.071], ["N", 0.8333, 0.6667, 0.071], ["N", 0.8333, 0.1667, 0.071], ["Ga", 0.0, 0.5, 0.1139], ["Ga", 0.1667, 0.8333, 0.1139], ["Ga", 0.0, 0.0, 0.1139], ["Ga", 0.1667, 0.3333, 0.1139], ["Ga", 0.3333, 0.6667, 0.1139], ["Ga", 0.3333, 0.1667, 0.1139], ["Ga", 0.5, 0.5, 0.1139], ["Ga", 0.6667, 0.8333, 0.1139], ["Ga", 0.5, 0.0, 0.1139], ["Ga", 0.6667, 0.3333, 0.1139], ["Ga", 0.8333, 0.6667, 0.1139], ["Ga", 0.8333, 0.1667, 0.1139], ["N", 0.1667, 0.6667, 0.1279], ["N", 0.3333, 1.0, 0.1279], ["N", 0.1667, 0.1667, 0.1279], ["N", 0.3333, 0.5, 0.1279], ["N", 0.5, 0.8333, 0.1279], ["N", 0.5, 0.3333, 0.1279], ["N", 0.6667, 0.6667, 0.1279], ["N", 0.8333, 1.0, 0.1279], ["N", 0.6667, 0.1667, 0.1279], ["N", 0.8333, 0.5, 0.1279], ["N", 0.0, 0.8333, 0.1279], ["N", 1.0, 0.3333, 0.1279], ["Ga", 0.1667, 0.6667, 0.1708], ["Ga", 0.3333, 1.0, 0.1708], ["Ga", 0.1667, 0.1667, 0.1708], ["Ga", 0.3333, 0.5, 0.1708], ["Ga", 0.5, 0.8333, 0.1708], ["Ga", 0.5, 0.3333, 0.1708], ["Ga", 0.6667, 0.6667, 0.1708], ["Ga", 0.8333, 1.0, 0.1708], ["Ga", 0.6667, 0.1667, 0.1708], ["Ga", 0.8333, 0.5, 0.1708], ["Ga", 0.0, 0.8333, 0.1708], ["Ga", 1.0, 0.3333, 0.1708], ["N", 0.0, 0.5, 0.1848], ["N", 0.1667, 0.8333, 0.1848], ["N", 0.0, 0.0, 0.1848], ["N", 0.1667, 0.3333, 0.1848], ["N", 0.3333, 0.6667, 0.1848], ["N", 0.3333, 0.1667, 0.1848], ["N", 0.5, 0.5, 0.1848], ["N", 0.6667, 0.8333, 0.1848], ["N", 0.5, 0.0, 0.1848], ["N", 0.6667, 0.3333, 0.1848], ["N", 0.8333, 0.6667, 0.1848], ["N", 0.8333, 0.1667, 0.1848], ["Ga", 0.0, 0.5, 0.2277], ["Ga", 0.1667, 0.8333, 0.2277], ["Ga", 0.0, 0.0, 0.2277], ["Ga", 0.1667, 0.3333, 0.2277], ["Ga", 0.3333, 0.6667, 0.2277], ["Ga", 0.3333, 0.1667, 0.2277], ["Ga", 0.5, 0.5, 0.2277], ["Ga", 0.6667, 0.8333, 0.2277], ["Ga", 0.5, 0.0, 0.2277], ["Ga", 0.6667, 0.3333, 0.2277], ["Ga", 0.8333, 0.6667, 0.2277], ["Ga", 0.8333, 0.1667, 0.2277], ["N", 0.1667, 0.6667, 0.2417], ["N", 0.3333, 1.0, 0.2417], ["N", 0.1667, 0.1667, 0.2417], ["N", 0.3333, 0.5, 0.2417], ["N", 0.5, 0.8333, 0.2417], ["N", 0.5, 0.3333, 0.2417], ["N", 0.6667, 0.6667, 0.2417], ["N", 0.8333, 1.0, 0.2417], ["N", 0.6667, 0.1667, 0.2417], ["N", 0.8333, 0.5, 0.2417], ["N", 0.0, 0.8333, 0.2417], ["N", 1.0, 0.3333, 0.2417], ["H", 0.3333, 1.0, 0.2641], ["H", 0.1667, 0.1667, 0.2641], ["H", 0.3333, 0.5, 0.2641], ["H", 0.5, 0.8333, 0.2641], ["H", 0.6667, 0.6667, 0.2641], ["H", 0.6667, 0.1667, 0.2641], ["H", 0.8333, 0.5, 0.2641], ["H", 0.0, 0.8333, 0.2641], ["H", 1.0, 0.3333, 0.2641], ["O", 0.2217, 0.6329, 0.9055], ["O", 0.1447, 0.8191, 0.6555], ["O", 0.5468, 0.4381, 0.9029], ["O", 0.191, 0.8584, 0.7684], ["O", 0.2141, 0.3876, 0.7986], ["Zr", 0.9523, 0.4529, 0.7435], ["O", 0.3028, 0.8234, 0.7067], ["O", 0.9333, 0.6914, 0.8988], ["O", 0.3727, 0.2048, 0.6532], ["Zr", 0.625, 0.0998, 0.7544], ["Zr", 0.6369, 0.947, 0.935], ["Zr", 0.0416, 0.3231, 0.6901], ["O", 0.5543, 0.0772, 0.7098], ["O", 0.1715, 0.2734, 0.8599], ["Zr", 0.6215, 0.7931, 0.7401], ["O", 0.6906, 0.9487, 0.8363], ["Zr", 0.0458, 0.2286, 0.8232], ["Al", 0.7131, 0.5681, 0.7053], ["Zr", 0.2605, 0.0742, 0.7547], ["O", 0.072, 0.0203, 0.653], ["O", 0.7541, 0.0165, 0.8956], ["Zr", 0.5463, 0.3024, 0.9337], ["O", 0.7019, 0.3297, 0.9617], ["O", 0.6513, 0.3914, 0.8013], ["O", 0.8087, 0.8839, 0.713], ["O", 0.7846, 0.5786, 0.7416], ["O", 0.2911, 0.1409, 0.7956], ["Zr", 0.8174, 0.8922, 0.8078], ["O", 0.8509, 0.6959, 0.96], ["Zr", 0.4088, 0.597, 0.6886], ["O", 0.618, 0.0959, 0.7991], ["O", 0.8996, 0.4046, 0.7003], ["O", 0.1532, 0.5219, 0.7603], ["O", 0.9096, 0.2146, 0.8556], ["O", 0.3938, 0.6321, 0.7391], ["Zr", 0.9613, 0.7576, 0.7592], ["O", 0.3343, 0.4634, 0.9106], ["O", 0.6647, 0.8375, 0.9629], ["O", 0.6117, 0.3809, 0.7082], ["O", 0.2846, 0.8041, 0.8551], ["O", 0.8688, 0.235, 0.6565], ["O", 0.8607, 0.6689, 0.6831], ["Zr", 0.9952, 0.8186, 0.933], ["O", 0.9404, 0.0897, 0.79], ["Zr", 0.9046, 0.8718, 0.6789], ["Al", 0.1907, 0.1693, 0.9482], ["Zr", 0.8594, 0.4731, 0.8201], ["O", 0.7687, 0.8424, 0.6496], ["O", 0.4932, 0.0213, 0.657], ["O", 0.1655, 0.1893, 0.7512], ["O", 0.4747, 0.9537, 0.9591], ["O", 0.3924, 0.2065, 0.8509], ["Zr", 0.9572, 0.8051, 0.8642], ["O", 0.3358, 0.7009, 0.6576], ["O", 0.7593, 0.3134, 0.7558], ["O", 0.7449, 0.0195, 0.7447], ["Zr", 0.2671, 0.404, 0.7514], ["Zr", 0.2928, 0.8043, 0.9361], ["O", 0.817, 0.8303, 0.7641], ["O", 0.5322, 0.067, 0.8554], ["O", 0.9802, 0.2928, 0.9139], ["O", 0.989, 0.4444, 0.9576], ["Zr", 0.7236, 0.1835, 0.8713], ["O", 0.9619, 0.5835, 0.781], ["O", 0.9937, 0.5193, 0.6509], ["O", 0.0038, 0.2902, 0.735], ["Zr", 0.1619, 0.4557, 0.9311], ["Zr", 0.9482, 0.0564, 0.7414], ["Al", 0.8383, 0.2953, 0.94], ["Zr", 0.5058, 0.8852, 0.8133], ["O", 0.1422, 0.8014, 0.9622], ["O", 0.3296, 0.1386, 0.7087], ["O", 0.6094, 0.8045, 0.7898], ["O", 0.1762, 0.314, 0.961], ["O", 0.1628, 0.3169, 0.6545], ["O", 0.3547, 0.1908, 0.9602], ["O", 0.6989, 0.241, 0.9128], ["Zr", 0.2764, 0.7369, 0.748], ["O", 0.0178, 0.1224, 0.6976], ["O", 0.1571, 0.9373, 0.8506], ["O", 0.1733, 0.1735, 0.91], ["O", 0.47, 0.718, 0.8555], ["O", 0.764, 0.7475, 0.8459], ["O", 0.2719, 0.6991, 0.8018], ["Zr", 0.3429, 0.2989, 0.8834], ["O", 0.0012, 0.4044, 0.8148], ["O", 0.4826, 0.1782, 0.7602], ["O", 0.5272, 0.4839, 0.9574], ["O", 0.9615, 0.0193, 0.8455], ["Al", 0.1655, 0.5173, 0.799], ["O", 0.0593, 0.663, 0.7274], ["Zr", 0.4736, 0.1773, 0.8127], ["O", 0.7545, 0.3565, 0.8534], ["Al", 0.5121, 0.5569, 0.9238], ["O", 0.0569, 0.9383, 0.734], ["O", 0.5415, 0.815, 0.6986], ["O", 0.6751, 0.3377, 0.6536], ["Al", 0.8398, 0.3759, 0.6647], ["O", 0.2762, 0.372, 0.7056], ["O", 0.9856, 0.6535, 0.8398], ["Zr", 0.6113, 0.3963, 0.7577], ["Zr", 0.1645, 0.8141, 0.8157], ["O", 0.7905, 0.1318, 0.9583], ["O", 0.3667, 0.9662, 0.8118], ["O", 0.9351, 0.922, 0.8994], ["Zr", 0.2166, 0.1877, 0.6804], ["O", 0.4105, 0.1681, 0.9046], ["O", 0.1808, 0.5309, 0.6968], ["O", 0.0492, 0.0093, 0.96], ["O", 0.4492, 0.4223, 0.7608], ["Al", 0.3509, 0.7305, 0.8788], ["Zr", 0.6656, 0.8205, 0.8714], ["Zr", 0.5115, 0.2022, 0.6846], ["O", 0.469, 0.8884, 0.7604], ["Al", 0.4675, 0.914, 0.6881], ["O", 0.5929, 0.6234, 0.7124], ["Zr", 0.3364, 0.9989, 0.8741], ["Zr", 0.1209, 0.6741, 0.6831], ["O", 0.5921, 0.7306, 0.9115], ["Zr", 0.9871, 0.1249, 0.8864], ["O", 0.9827, 0.8327, 0.8021], ["O", 0.4542, 0.8787, 0.9038], ["O", 0.2917, 0.6349, 0.9598], ["O", 0.4834, 0.5364, 0.6557], ["O", 0.2084, 0.8944, 0.9101]]}, "structure_after_r2scan": {"lattice_angstrom": [[9.567, 5.524, 0.0], [-9.567, 5.524, 0.0], [0.0, 0.0, 45.623]], "sites_fractional": [["Ga", 0.0054, 0.5112, 0.6111], ["Ga", 0.167, 0.8381, 0.6165], ["Ga", 0.0072, 0.0087, 0.6148], ["Ga", 0.1671, 0.3391, 0.6144], ["Ga", 0.3411, 0.68, 0.6178], ["Ga", 0.3348, 0.1724, 0.6134], ["Ga", 0.4953, 0.5069, 0.6183], ["Ga", 0.6749, 0.8431, 0.6153], ["Ga", 0.499, 0.005, 0.6166], ["Ga", 0.6596, 0.3348, 0.6126], ["Ga", 0.8325, 0.6693, 0.6089], ["Ga", 0.8392, 0.1799, 0.6168], ["N", 0.1747, 0.6768, 0.6007], ["N", 0.3326, 0.0037, 0.6011], ["N", 0.1699, 0.1737, 0.5999], ["N", 0.3329, 0.5091, 0.6019], ["N", 0.5077, 0.843, 0.6018], ["N", 0.4988, 0.3433, 0.6007], ["N", 0.6648, 0.6695, 0.6014], ["N", 0.8416, 0.0141, 0.6017], ["N", 0.6675, 0.1699, 0.6015], ["N", 0.8297, 0.5017, 0.5992], ["N", 0.9997, 0.8369, 0.6007], ["N", 0.0024, 0.3415, 0.6001], ["Ga", 0.1696, 0.669, 0.5583], ["Ga", 0.3335, 0.0002, 0.5585], ["Ga", 0.1672, 0.1678, 0.5578], ["Ga", 0.3332, 0.5017, 0.5591], ["Ga", 0.5006, 0.8346, 0.5589], ["Ga", 0.4994, 0.3354, 0.5581], ["Ga", 0.6643, 0.6662, 0.558], ["Ga", 0.8348, 0.0026, 0.5587], ["Ga", 0.6668, 0.1657, 0.5586], ["Ga", 0.8325, 0.4992, 0.5566], ["Ga", 0.0016, 0.835, 0.5576], ["Ga", 0.0002, 0.3332, 0.5578], ["N", 0.0, 0.5, 0.544], ["N", 0.1667, 0.8333, 0.544], ["N", 0.0, 0.0, 0.544], ["N", 0.1667, 0.3333, 0.544], ["N", 0.3333, 0.6667, 0.544], ["N", 0.3333, 0.1667, 0.544], ["N", 0.5, 0.5, 0.544], ["N", 0.6667, 0.8333, 0.544], ["N", 0.5, 0.0, 0.544], ["N", 0.6667, 0.3333, 0.544], ["N", 0.8333, 0.6667, 0.544], ["N", 0.8333, 0.1667, 0.544], ["Ga", 0.0, 0.5, 0.5011], ["Ga", 0.1667, 0.8333, 0.5011], ["Ga", 0.0, 0.0, 0.5011], ["Ga", 0.1667, 0.3333, 0.5011], ["Ga", 0.3333, 0.6667, 0.5011], ["Ga", 0.3333, 0.1667, 0.5011], ["Ga", 0.5, 0.5, 0.5011], ["Ga", 0.6667, 0.8333, 0.5011], ["Ga", 0.5, 0.0, 0.5011], ["Ga", 0.6667, 0.3333, 0.5011], ["Ga", 0.8333, 0.6667, 0.5011], ["Ga", 0.8333, 0.1667, 0.5011], ["N", 0.1667, 0.6667, 0.4871], ["N", 0.3333, 1.0, 0.4871], ["N", 0.1667, 0.1667, 0.4871], ["N", 0.3333, 0.5, 0.4871], ["N", 0.5, 0.8333, 0.4871], ["N", 0.5, 0.3333, 0.4871], ["N", 0.6667, 0.6667, 0.4871], ["N", 0.8333, 1.0, 0.4871], ["N", 0.6667, 0.1667, 0.4871], ["N", 0.8333, 0.5, 0.4871], ["N", 0.0, 0.8333, 0.4871], ["N", 1.0, 0.3333, 0.4871], ["Ga", 0.1667, 0.6667, 0.4442], ["Ga", 0.3333, 1.0, 0.4442], ["Ga", 0.1667, 0.1667, 0.4442], ["Ga", 0.3333, 0.5, 0.4442], ["Ga", 0.5, 0.8333, 0.4442], ["Ga", 0.5, 0.3333, 0.4442], ["Ga", 0.6667, 0.6667, 0.4442], ["Ga", 0.8333, 1.0, 0.4442], ["Ga", 0.6667, 0.1667, 0.4442], ["Ga", 0.8333, 0.5, 0.4442], ["Ga", 0.0, 0.8333, 0.4442], ["Ga", 1.0, 0.3333, 0.4442], ["N", 0.0, 0.5, 0.4302], ["N", 0.1667, 0.8333, 0.4302], ["N", 0.0, 0.0, 0.4302], ["N", 0.1667, 0.3333, 0.4302], ["N", 0.3333, 0.6667, 0.4302], ["N", 0.3333, 0.1667, 0.4302], ["N", 0.5, 0.5, 0.4302], ["N", 0.6667, 0.8333, 0.4302], ["N", 0.5, 0.0, 0.4302], ["N", 0.6667, 0.3333, 0.4302], ["N", 0.8333, 0.6667, 0.4302], ["N", 0.8333, 0.1667, 0.4302], ["Ga", 0.0, 0.5, 0.3873], ["Ga", 0.1667, 0.8333, 0.3873], ["Ga", 0.0, 0.0, 0.3873], ["Ga", 0.1667, 0.3333, 0.3873], ["Ga", 0.3333, 0.6667, 0.3873], ["Ga", 0.3333, 0.1667, 0.3873], ["Ga", 0.5, 0.5, 0.3873], ["Ga", 0.6667, 0.8333, 0.3873], ["Ga", 0.5, 0.0, 0.3873], ["Ga", 0.6667, 0.3333, 0.3873], ["Ga", 0.8333, 0.6667, 0.3873], ["Ga", 0.8333, 0.1667, 0.3873], ["N", 0.1667, 0.6667, 0.3733], ["N", 0.3333, 1.0, 0.3733], ["N", 0.1667, 0.1667, 0.3733], ["N", 0.3333, 0.5, 0.3733], ["N", 0.5, 0.8333, 0.3733], ["N", 0.5, 0.3333, 0.3733], ["N", 0.6667, 0.6667, 0.3733], ["N", 0.8333, 1.0, 0.3733], ["N", 0.6667, 0.1667, 0.3733], ["N", 0.8333, 0.5, 0.3733], ["N", 0.0, 0.8333, 0.3733], ["N", 1.0, 0.3333, 0.3733], ["H", 0.3333, 1.0, 0.3509], ["H", 0.1667, 0.1667, 0.3509], ["H", 0.3333, 0.5, 0.3509], ["H", 0.5, 0.8333, 0.3509], ["H", 0.6667, 0.6667, 0.3509], ["H", 0.6667, 0.1667, 0.3509], ["H", 0.8333, 0.5, 0.3509], ["H", 0.0, 0.8333, 0.3509], ["H", 1.0, 0.3333, 0.3509], ["Ga", 0.996, 0.4903, 0.9978], ["Ga", 0.1582, 0.8231, 0.0024], ["Ga", 0.0019, 0.994, 0.0004], ["Ga", 0.1654, 0.3272, 0.0017], ["Ga", 0.3272, 0.6565, 0.0001], ["Ga", 0.3376, 0.1644, 0.0011], ["Ga", 0.5026, 0.4939, 0.9974], ["Ga", 0.6638, 0.8249, 0.0022], ["Ga", 0.4941, 0.9891, 0.0001], ["Ga", 0.6711, 0.3294, 0.0011], ["Ga", 0.8319, 0.6641, 0.9993], ["Ga", 0.8259, 0.1538, 0.9991], ["N", 0.1606, 0.6557, 0.0144], ["N", 0.3299, 0.9933, 0.0138], ["N", 0.1688, 0.1621, 0.0147], ["N", 0.3357, 0.4942, 0.0134], ["N", 0.4938, 0.8241, 0.0146], ["N", 0.504, 0.3306, 0.014], ["N", 0.6636, 0.6583, 0.0142], ["N", 0.8345, 0.9943, 0.0138], ["N", 0.6616, 0.1566, 0.0141], ["N", 0.8358, 0.4983, 0.0135], ["N", 0.9965, 0.8289, 0.0155], ["N", 0.9944, 0.323, 0.0134], ["Ga", 0.1655, 0.6643, 0.0569], ["Ga", 0.3332, 0.9994, 0.0569], ["Ga", 0.1668, 0.1659, 0.0572], ["Ga", 0.3348, 0.4998, 0.0564], ["Ga", 0.4987, 0.8321, 0.057], ["Ga", 0.5009, 0.334, 0.0567], ["Ga", 0.6662, 0.6647, 0.0567], ["Ga", 0.8341, 0.0001, 0.0567], ["Ga", 0.666, 0.1652, 0.0568], ["Ga", 0.8347, 0.5008, 0.0564], ["Ga", 0.999, 0.8328, 0.0574], ["Ga", 0.9988, 0.3323, 0.0564], ["N", 0.0, 0.5, 0.071], ["N", 0.1667, 0.8333, 0.071], ["N", 0.0, 0.0, 0.071], ["N", 0.1667, 0.3333, 0.071], ["N", 0.3333, 0.6667, 0.071], ["N", 0.3333, 0.1667, 0.071], ["N", 0.5, 0.5, 0.071], ["N", 0.6667, 0.8333, 0.071], ["N", 0.5, 0.0, 0.071], ["N", 0.6667, 0.3333, 0.071], ["N", 0.8333, 0.6667, 0.071], ["N", 0.8333, 0.1667, 0.071], ["Ga", 0.0, 0.5, 0.1139], ["Ga", 0.1667, 0.8333, 0.1139], ["Ga", 0.0, 0.0, 0.1139], ["Ga", 0.1667, 0.3333, 0.1139], ["Ga", 0.3333, 0.6667, 0.1139], ["Ga", 0.3333, 0.1667, 0.1139], ["Ga", 0.5, 0.5, 0.1139], ["Ga", 0.6667, 0.8333, 0.1139], ["Ga", 0.5, 0.0, 0.1139], ["Ga", 0.6667, 0.3333, 0.1139], ["Ga", 0.8333, 0.6667, 0.1139], ["Ga", 0.8333, 0.1667, 0.1139], ["N", 0.1667, 0.6667, 0.1279], ["N", 0.3333, 1.0, 0.1279], ["N", 0.1667, 0.1667, 0.1279], ["N", 0.3333, 0.5, 0.1279], ["N", 0.5, 0.8333, 0.1279], ["N", 0.5, 0.3333, 0.1279], ["N", 0.6667, 0.6667, 0.1279], ["N", 0.8333, 1.0, 0.1279], ["N", 0.6667, 0.1667, 0.1279], ["N", 0.8333, 0.5, 0.1279], ["N", 0.0, 0.8333, 0.1279], ["N", 1.0, 0.3333, 0.1279], ["Ga", 0.1667, 0.6667, 0.1708], ["Ga", 0.3333, 1.0, 0.1708], ["Ga", 0.1667, 0.1667, 0.1708], ["Ga", 0.3333, 0.5, 0.1708], ["Ga", 0.5, 0.8333, 0.1708], ["Ga", 0.5, 0.3333, 0.1708], ["Ga", 0.6667, 0.6667, 0.1708], ["Ga", 0.8333, 1.0, 0.1708], ["Ga", 0.6667, 0.1667, 0.1708], ["Ga", 0.8333, 0.5, 0.1708], ["Ga", 0.0, 0.8333, 0.1708], ["Ga", 1.0, 0.3333, 0.1708], ["N", 0.0, 0.5, 0.1848], ["N", 0.1667, 0.8333, 0.1848], ["N", 0.0, 0.0, 0.1848], ["N", 0.1667, 0.3333, 0.1848], ["N", 0.3333, 0.6667, 0.1848], ["N", 0.3333, 0.1667, 0.1848], ["N", 0.5, 0.5, 0.1848], ["N", 0.6667, 0.8333, 0.1848], ["N", 0.5, 0.0, 0.1848], ["N", 0.6667, 0.3333, 0.1848], ["N", 0.8333, 0.6667, 0.1848], ["N", 0.8333, 0.1667, 0.1848], ["Ga", 0.0, 0.5, 0.2277], ["Ga", 0.1667, 0.8333, 0.2277], ["Ga", 0.0, 0.0, 0.2277], ["Ga", 0.1667, 0.3333, 0.2277], ["Ga", 0.3333, 0.6667, 0.2277], ["Ga", 0.3333, 0.1667, 0.2277], ["Ga", 0.5, 0.5, 0.2277], ["Ga", 0.6667, 0.8333, 0.2277], ["Ga", 0.5, 0.0, 0.2277], ["Ga", 0.6667, 0.3333, 0.2277], ["Ga", 0.8333, 0.6667, 0.2277], ["Ga", 0.8333, 0.1667, 0.2277], ["N", 0.1667, 0.6667, 0.2417], ["N", 0.3333, 1.0, 0.2417], ["N", 0.1667, 0.1667, 0.2417], ["N", 0.3333, 0.5, 0.2417], ["N", 0.5, 0.8333, 0.2417], ["N", 0.5, 0.3333, 0.2417], ["N", 0.6667, 0.6667, 0.2417], ["N", 0.8333, 1.0, 0.2417], ["N", 0.6667, 0.1667, 0.2417], ["N", 0.8333, 0.5, 0.2417], ["N", 0.0, 0.8333, 0.2417], ["N", 1.0, 0.3333, 0.2417], ["H", 0.3333, 1.0, 0.2641], ["H", 0.1667, 0.1667, 0.2641], ["H", 0.3333, 0.5, 0.2641], ["H", 0.5, 0.8333, 0.2641], ["H", 0.6667, 0.6667, 0.2641], ["H", 0.6667, 0.1667, 0.2641], ["H", 0.8333, 0.5, 0.2641], ["H", 0.0, 0.8333, 0.2641], ["H", 1.0, 0.3333, 0.2641], ["O", 0.2005, 0.6236, 0.9063], ["O", 0.1434, 0.8175, 0.6556], ["O", 0.535, 0.4298, 0.9023], ["O", 0.1681, 0.8586, 0.7696], ["O", 0.1887, 0.3875, 0.7985], ["Zr", 0.9206, 0.4528, 0.744], ["O", 0.2782, 0.8135, 0.706], ["O", 0.9169, 0.6868, 0.8995], ["O", 0.3505, 0.1951, 0.6536], ["Zr", 0.5919, 0.0903, 0.7545], ["Zr", 0.6278, 0.9413, 0.9356], ["Zr", 0.0325, 0.3314, 0.69], ["O", 0.5258, 0.064, 0.7097], ["O", 0.1561, 0.2665, 0.8594], ["Zr", 0.597, 0.7874, 0.7436], ["O", 0.6746, 0.9546, 0.8364], ["Zr", 0.0244, 0.2223, 0.8236], ["Al", 0.6947, 0.5651, 0.7042], ["Zr", 0.2307, 0.0725, 0.7551], ["O", 0.0475, 0.0112, 0.6542], ["O", 0.7417, 0.0122, 0.896], ["Zr", 0.5365, 0.2939, 0.9324], ["O", 0.6926, 0.3238, 0.961], ["O", 0.6282, 0.3935, 0.7997], ["O", 0.7868, 0.8916, 0.7167], ["O", 0.7722, 0.5649, 0.7395], ["O", 0.2638, 0.1411, 0.7956], ["Zr", 0.7898, 0.8835, 0.8083], ["O", 0.8453, 0.6964, 0.9604], ["Zr", 0.4015, 0.5993, 0.6892], ["O", 0.5847, 0.095, 0.7998], ["O", 0.8929, 0.4247, 0.6993], ["O", 0.1233, 0.5169, 0.7596], ["O", 0.8971, 0.2167, 0.8567], ["O", 0.3692, 0.6275, 0.7403], ["Zr", 0.9337, 0.753, 0.7606], ["O", 0.3269, 0.463, 0.9101], ["O", 0.6514, 0.828, 0.9629], ["O", 0.5899, 0.3765, 0.7067], ["O", 0.2511, 0.7893, 0.8565], ["O", 0.8626, 0.2419, 0.6566], ["O", 0.8423, 0.6808, 0.6827], ["Zr", 0.9881, 0.8165, 0.9331], ["O", 0.9209, 0.0801, 0.7902], ["Zr", 0.8718, 0.8825, 0.6803], ["Al", 0.1846, 0.1668, 0.9481], ["Zr", 0.8288, 0.4633, 0.8204], ["O", 0.7303, 0.8541, 0.653], ["O", 0.4819, 0.02, 0.6565], ["O", 0.1441, 0.1953, 0.7509], ["O", 0.467, 0.951, 0.9592], ["O", 0.3775, 0.2, 0.8507], ["Zr", 0.9298, 0.7981, 0.8651], ["O", 0.3701, 0.7254, 0.6573], ["O", 0.7306, 0.3043, 0.755], ["O", 0.7185, 0.0138, 0.7503], ["Zr", 0.2517, 0.4084, 0.753], ["Zr", 0.2838, 0.799, 0.9366], ["O", 0.768, 0.7872, 0.767], ["O", 0.5074, 0.0285, 0.8588], ["O", 0.9703, 0.2868, 0.9149], ["O", 0.9795, 0.4385, 0.9579], ["Zr", 0.7026, 0.1669, 0.8702], ["O", 0.9348, 0.578, 0.782], ["O", 0.971, 0.5259, 0.6497], ["O", 0.9682, 0.2848, 0.7332], ["Zr", 0.1515, 0.45, 0.9315], ["Zr", 0.9258, 0.0701, 0.7418], ["Al", 0.828, 0.2898, 0.9398], ["Zr", 0.4794, 0.8859, 0.816], ["O", 0.1344, 0.797, 0.9626], ["O", 0.3063, 0.1347, 0.7091], ["O", 0.5789, 0.8011, 0.7921], ["O", 0.1719, 0.3118, 0.9612], ["O", 0.1495, 0.3135, 0.6541], ["O", 0.3479, 0.1861, 0.96], ["O", 0.689, 0.2348, 0.9119], ["Zr", 0.2512, 0.7359, 0.7482], ["O", 0.9974, 0.1207, 0.6972], ["O", 0.1274, 0.9282, 0.8516], ["O", 0.164, 0.1742, 0.9102], ["O", 0.4447, 0.7167, 0.854], ["O", 0.7364, 0.745, 0.8468], ["O", 0.2385, 0.6928, 0.8021], ["Zr", 0.3297, 0.2955, 0.8832], ["O", 0.9696, 0.3937, 0.8141], ["O", 0.4556, 0.177, 0.7603], ["O", 0.5187, 0.4778, 0.957], ["O", 0.9387, 0.0151, 0.846], ["Al", 0.1325, 0.5116, 0.7985], ["O", 0.0379, 0.6677, 0.7291], ["Zr", 0.4495, 0.1805, 0.811], ["O", 0.7086, 0.3249, 0.8497], ["Al", 0.5049, 0.5503, 0.9234], ["O", 0.0251, 0.9401, 0.7379], ["O", 0.5212, 0.8115, 0.7025], ["O", 0.6584, 0.3309, 0.6536], ["Al", 0.8251, 0.377, 0.6644], ["O", 0.2493, 0.3729, 0.706], ["O", 0.9525, 0.6433, 0.8404], ["Zr", 0.5888, 0.394, 0.7563], ["Zr", 0.1355, 0.806, 0.8166], ["O", 0.7804, 0.1267, 0.9585], ["O", 0.3372, 0.9674, 0.8167], ["O", 0.9306, 0.9237, 0.9006], ["Zr", 0.1966, 0.1847, 0.6807], ["O", 0.3963, 0.1615, 0.9038], ["O", 0.1683, 0.5414, 0.6916], ["O", 0.044, 0.0078, 0.9603], ["O", 0.4301, 0.4236, 0.762], ["Al", 0.3251, 0.7196, 0.8789], ["Zr", 0.6365, 0.8182, 0.8714], ["Zr", 0.4899, 0.1914, 0.6847], ["O", 0.4381, 0.8849, 0.7625], ["Al", 0.4402, 0.8929, 0.6852], ["O", 0.5771, 0.6198, 0.7145], ["Zr", 0.3139, 0.9922, 0.8723], ["Zr", 0.0841, 0.6706, 0.6847], ["O", 0.593, 0.722, 0.9106], ["Zr", 0.9746, 0.1209, 0.8868], ["O", 0.9574, 0.8276, 0.8033], ["O", 0.4449, 0.8531, 0.9054], ["O", 0.2825, 0.6297, 0.9602], ["O", 0.4764, 0.5284, 0.6574], ["O", 0.2025, 0.8907, 0.9105]]}, "definitions": "The barrier for holes is the channel's valence edge less the insulator's, and that for electrons is the insulator's conduction edge less the channel's. By our own rule, the glass's valence edge passes over one filled level for every 20 anions, which in oxides usually puts it 0.2 to 0.7 eV under the highest, and with nitrogen can put it further. Its conduction edge passes over up to as many empty levels that are spread over fewer than ten atoms.", "run_times": ["r²SCAN and HSE06 on the channel's crystal (4 atoms): 11 s on 16 vCPUs (Intel Xeon).", "melt, quench and vibrations of the glass with PET-MAD, 6 runs (116 atoms): 927 to 3,151 s each on 4 vCPUs (AMD EPYC, Intel Xeon).", "r²SCAN relaxation of the glass in the DFT code, 6 runs (116 atoms): 116 to 660 s each on 16 vCPUs (AMD EPYC, Intel Xeon).", "levels of the glass in the DFT code, once with HSE06 and twice with dielectric-dependent PBE0, 6 runs (116 atoms): 345 to 671 s each on 16 vCPUs (AMD EPYC, Intel Xeon).", "melt and quench of the insulator on the channel with PET-MAD, 10 runs (293 atoms): 1,340 to 3,391 s each on 16 vCPUs (AMD EPYC, Intel Xeon).", "r²SCAN relaxation of the stack in the DFT code, 10 runs (383 atoms): 387 to 665 s each on 16 vCPUs (AMD EPYC, Intel Xeon)."]}